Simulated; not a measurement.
{"formula": "Ba3AsOCl", "space_group": "P2_1/m", "property": "effective masses", "method": {"name": "r²SCAN+rVV10 without spin–orbit coupling or phonons, as the bare bands' conductivity masses, averaged over each edge's carriers at 300 K", "program": "The DFT code and BoltzTraP2 26.3.1", "known_error": "In our tests against HSE06 with spin–orbit coupling, r²SCAN's mean masses were 8% off for the electrons of 12 semiconductors and 13% off for the holes of nine, which were mostly too light."}, "notes": ["A carrier's mass is the harmonic mean over directions.", "The distance to the next band is the least at one k-point, among the states within 0.1 eV of the edge.", "Values are capped at 50 mₑ. A heavier mass is only rough, and the interpolation's noise can make it far too light.", "Coordinates of k are in the reciprocal axes of the conventional cell.", "The remaining notes are on the crystal's structure and ground state.", "The gap in r²SCAN+rVV10 is typically 20 to 30% too narrow, by our tests."], "structure": {"cell": {"a": 7.989, "b": 4.587, "c": 10.469, "beta": 98.47}, "sites": [["Ba", "2e", -0.017, 0.25, 0.3279], ["Ba", "2e", 0.3098, 0.25, 0.9432], ["Ba", "2e", 0.4786, 0.25, 0.3251], ["As", "2e", 0.2518, 0.25, 0.585], ["O", "2e", 0.5713, 0.25, 0.1105], ["Cl", "2e", 0.8498, 0.25, 0.8471]], "relaxed_in": "r²SCAN+rVV10", "starting_structure": "a calculated one from the Alexandria database"}, "values": {"electron_mass_mₑ": 0.7, "electron_masses_by_direction_mₑ": {"along b": 0.41, "at 3° from a": 0.59, "at 3° from the normal to the ab plane": 6.0}, "electron_density_of_states_mass_mₑ": 1.1, "effective_density_of_conduction_states_at_300_K_per_cm3": 2.9e+19, "conduction_bottom_at": "Γ", "distance_to_the_next_conduction_band_eV": 0.18, "hole_mass_mₑ": 2.0, "hole_masses_by_direction_mₑ": {"along b": 0.75, "along a": 6.3, "normal to the ab plane": "over 50"}, "hole_density_of_states_mass_mₑ": 4.1, "effective_density_of_valence_states_at_300_K_per_cm3": 2.1e+20, "valence_top_at": "zone-boundary point k = (0, 0, 0.5)", "distance_to_the_next_valence_band_eV": 0.02}, "ground_state": {"method": "r²SCAN+rVV10", "program": "dft", "energy_above_hull_meV_per_atom": 62, "magnetic_order": "none"}, "notes_on_the_results": {"notes": ["The valence band comes within 0.02 eV of its top at Γ too.", "Holes, whose edge lies at the zone-boundary point k = (0, 0, 0.5): 0.75 mₑ along b, 6.32 along a and 200 normal to the ab plane, with a harmonic mean of 2.01. Their band comes within 0.02 eV of that edge at Γ, where the gap counts as direct. Their density-of-states mass, with all bands and valleys, is 4.07 mₑ. At the edge's own wavevector, the next band lies 0.25 eV lower. Among the states within 0.1 eV of the edge, that vertical distance falls to about 0.02 eV."]}, "run_times": {"this_property": ["r²SCAN+rVV10 single point with band energies, 6 runs (12 atoms, 24 k-points): from 9 s (bands at 46 k-points) to 28 s (bands at 320 k-points) on 16 vCPUs, summing to 1.8 min.", "r²SCAN+rVV10 single point with band energies (12 atoms, 24 k-points, bands at 2 k-points): 9 s on 4 vCPUs (Intel Xeon).", "BoltzTraP2, band interpolation and Boltzmann transport (12 atoms, 7 bands, 636 irreducible k-points): 20 s on 4 vCPUs (Intel Xeon).", "Together these used 31 vCPU-minutes."]}}